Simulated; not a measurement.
{"formula": "MgRh6Zn", "space_group": "C2/m", "property": "plasma frequency and Fermi velocity", "method": {"name": "r²SCAN", "program": "The DFT code and BoltzTraP2 26.3.1", "known_error": "In our tests on 28 metals, its plasma frequencies missed the measured ones by 13% in the median and were mostly too high, most of all in the magnets Fe and FeSn, at 1.7 and 2.6 times the measured."}, "notes": ["BoltzTraP2 interpolated the bands from 12751 irreducible k-points. The sums over the Fermi surface are at 300 K, without spin–orbit coupling. The plasma frequency is Drude's, unscreened. All electrons are taken to have one mean free path λ, which isn't calculated. Correlations that make electrons heavier are left out."], "values": {"plasma_frequency_eV": 4.01, "rms_fermi_velocity_1e5_m_per_s": 3.58, "resistivity_times_mean_free_path_1e-16_ohm_m2": 12.1, "lowest_plasma_frequency_eV": 3.18, "highest_plasma_frequency_eV": 4.38, "resistivity_times_mean_free_path_along_best_axis_1e-16_ohm_m2": 11.3, "resistivity_times_mean_free_path_along_worst_axis_1e-16_ohm_m2": 14.0}, "structure": {"cell": {"a": 8.524, "b": 3.814, "c": 7.63, "beta": 116.6}, "sites": [["Mg", "2a", 0, 0, 0], ["Rh", "4i", 0.2492, 0, 0.8726], ["Rh", "4i", 0.2504, 0, 0.3768], ["Rh", "4i", 0.4991, 0, 0.254], ["Zn", "2c", 0, 0, 0.5]], "relaxed_in": "r²SCAN", "starting_structure": "a calculated one from the Alexandria database"}, "ground_state": {"method": "r²SCAN", "program": "dft", "energy_above_hull_meV_per_atom": 36, "magnetic_order": "none"}, "notes_on_the_results": {"notes": ["The plasma frequency is 4.38 eV at 6° from c, 4.36 along b and 3.18 at 6° from the normal to the bc plane, with a root mean square of 4.01. On their own k-mesh, these sums have 0.67 states per eV and atom at the Fermi level.", "The resistivity times λ is 11.3 × 10⁻¹⁶ Ω m² at 16° from c, 11.4 along b and 14.0 at 16° from the normal to the bc plane, with a harmonic mean of 12.1."]}, "run_times": {"this_property": ["r²SCAN single point with band energies, 22 runs (8 atoms, 400 k-points): from 10 s (bands at 202 k-points) to 25 s (bands at 1,275 k-points) on 16 vCPUs, summing to 6.2 min.", "BoltzTraP2, band interpolation and Boltzmann transport, 3 runs (8 atoms, 8 bands): from 4 s (202 irreducible k-points) to 9 s (1,440 irreducible k-points) on 4 vCPUs, summing to 17 s.", "BoltzTraP2, band interpolation and Boltzmann transport, 2 runs (8 atoms, 8 bands): 45 s (4,437 irreducible k-points) and 8.3 min (12,751 irreducible k-points) on 32 vCPUs (Intel Xeon).", "Together these used 6.5 vCPU-hours."]}}